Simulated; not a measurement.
{"material": "amorphous SiO₂/largely crystalline HfO₂ with an oxide layer of 50% B and 50% Dy", "family": "dipole layers between amorphous silica and largely crystalline hafnia", "design": {"dopant": "B", "codopant": "Dy", "share": 50}, "added_cations_1e14_per_cm2": {"B": 3.63, "Dy": 3.63}, "method": "Learned potentials made this structure. NEP89 quenched the two films, and PET-MAD relaxed them, and then, with every mass set to 25 u, melted the middle of the stack at 5000 K, held it at 3200 K for 4.5 ps, cooled it to 1400 K in 9 ps and then to 100 K, and relaxed it. r²SCAN in our DFT code at 500 eV (PAW, Γ point, dipole correction) then relaxed it for up to 12 steps, towards 0.12 eV/Å. Atoms tagged 0 stayed where the potentials put them, and those tagged 2 moved as one body. The undoped stacks' and crystalline oxides' values were calculated beforehand in our DFT code, with the same PAW files. A threshold shift is the vacuum step of a blank, which is the same stack with a layer of HfO₂, less this stack's. The learned potential is poor for open 4f shells, so it melted Y in place of Dy, and only the DFT relaxation tells the two apart. There Dy is trivalent, with its 4f electrons held in the core, so their levels are left out of the gap.", "check_against_measurements": "This method missed its check: for six elements, differences between mean shifts were 0.32 V off, where 0.25 was allowed and predicting no change gives 0.44. That supports a large change's direction, and not its size. The other quantities are unchecked. No measured shift was compared for B. Measured with Dy alone, in other stacks: about −0.25 V from a 1 nm cap, of which an unknown share reached the interface (Van Elshocht et al., Journal of Vacuum Science and Technology B 27, 209, 2009).", "limits": "There is no silicon channel, gate metal or fixed charge, and the layer was put at the interface by hand. The potentials have no explicit long-range electrostatics. PET-MAD's energies favour large dipoles more than r²SCAN's do, so it probably exaggerates differences between layers. The slab's free faces can set its gap. The melt's height is fixed by an assumed volume for each oxide, which the added thickness mostly repeats.", "note": "This is one small glass. Its step scatters from glass to glass by 0.6 to 1.2 V, depending on the layer, so only the mean of many is a prediction. A state's shares are as our DFT code divides it among the atoms, and another division would give other shares.", "caution": "Some of these results are doubtful; see the notes after them.", "zero_of_the_shifts": "The blank only adds HfO₂ to HfO₂, which should shift nothing, yet its vacuum step lies 0.26 ± 0.05 V from that of the stack with no layer, for an unknown cause. So the zero of these shifts is unsure by about that much, and those from the blank were mostly more negative than the measured ones.", "threshold_shift_of_all_cells_V": {"mean": -0.361, "standard_error": 0.077, "cells": 128, "mean_from_the_stack_with_no_layer": -0.097}, "r2SCAN": {"vacuum_step_hafnia_less_silica_eV": -0.964, "slab_gap_eV": 4.3, "highest_filled_state_shares": {"O": 0.93, "Si": 0.0, "Hf": 0.05, "B": 0.01, "Dy": 0.01}, "lowest_empty_state_shares": {"O": 0.4, "Si": 0.0, "Hf": 0.59, "B": 0.0, "Dy": 0.0}, "threshold_shift_V": -0.644, "largest_force_left_eV_per_angstrom": 0.08, "dopants": {"B": {"effective_coordination_number": 2.96, "oxygen_bond_angstrom": 1.368, "share_of_its_oxygens_on_Si": 0.17, "share_of_its_oxygens_on_Hf": 0.58}, "Dy": {"effective_coordination_number": 4.8, "oxygen_bond_angstrom": 2.229, "share_of_its_oxygens_on_Si": 0.53, "share_of_its_oxygens_on_Hf": 0.42}}, "Si_O_Si_bridges": 43, "oxygens_on_one_Si": 10, "O_O_bonds": 0}, "structure_from_the_learned_potentials": {"cell_angstrom": [10.5, 10.5, 29.0], "elements": "O O O Si O Si O Si O O O Si Si O Si O Si O O Si O O O Si Si O O O Si Si O Si O Si O Si O Si O Si O O Si O Si O O O O Si O O O O O O O O O O Si O Si O Si O O O O O Si O Hf Hf O Hf O O O O O O Hf O Hf Hf O Hf O Hf O O O O O Hf Hf Hf O O Hf O Hf O O O O Hf Hf O O O Hf O O O Hf O O Hf O O O Hf O O O O O O Hf O Hf O O O Hf O O Hf O O Hf O O B Dy O B B Dy O O O O O Dy B O Dy O O O O", "tags": "11101001101000111110100100000011100101010110010010110101001111001000111022211212212212111122111211121212112121212212112221222121211121221212122111111111111111111111", "positions_angstrom": [[2.897, 5.451, 10.089], [0.609, 2.986, 13.937], [4.703, 0.634, 10.08], [3.048, 6.274, 8.651], [5.921, 6.05, 10.123], [3.704, 4.766, 6.186], [3.866, 1.414, 7.696], [3.288, 1.137, 10.718], [0.229, 8.849, 13.257], [5.513, 8.206, 5.571], [6.875, 5.274, 12.465], [8.765, 9.824, 6.504], [5.03, 0.634, 8.513], [2.208, 0.648, 5.747], [0.883, 8.82, 14.785], [8.207, 6.954, 11.045], [5.676, 7.366, 9.2], [8.407, 9.432, 11.925], [8.761, 1.823, 9.934], [8.962, 6.721, 6.695], [4.778, 3.821, 11.477], [8.94, 5.704, 7.975], [10.147, 10.12, 5.659], [3.264, 4.123, 11.042], [7.987, 1.631, 8.49], [7.657, 6.452, 5.724], [0.04, 3.918, 9.132], [5.44, 9.821, 7.622], [5.764, 9.775, 6.014], [8.961, 4.293, 8.771], [2.381, 8.193, 14.898], [7.372, 8.299, 11.429], [0.602, 1.4, 9.096], [3.611, 1.467, 6.096], [2.461, 5.691, 5.583], [6.472, 6.442, 13.632], [8.666, 0.412, 7.694], [9.98, 2.357, 12.905], [1.766, 6.825, 7.83], [0.983, 10.357, 9.327], [6.324, 6.992, 7.768], [8.057, 4.462, 10.136], [1.746, 4.152, 13.845], [6.371, 1.542, 8.563], [6.106, 6.777, 6.163], [10.107, 0.734, 12.771], [8.414, 3.063, 7.841], [5.112, 5.533, 5.76], [2.39, 10.437, 10.091], [1.471, 6.856, 6.221], [6.387, 8.56, 10.124], [0.049, 9.664, 10.521], [4.819, 0.511, 5.419], [2.32, 4.383, 12.363], [8.879, 8.308, 7.1], [6.498, 7.956, 12.807], [3.632, 4.993, 7.806], [3.628, 3.132, 5.773], [5.022, 6.258, 14.229], [0.109, 2.831, 11.471], [10.016, 9.791, 12.091], [10.462, 7.885, 15.79], [1.202, 9.896, 6.166], [1.726, 8.403, 5.686], [7.265, 5.626, 10.908], [1.096, 9.805, 7.77], [4.09, 7.516, 8.849], [7.354, 10.024, 5.687], [8.488, 2.843, 13.17], [2.794, 2.648, 10.373], [10.313, 2.49, 9.954], [10.402, 6.494, 5.953], [4.076, 9.401, 23.147], [9.332, 9.396, 23.159], [5.222, 0.648, 23.581], [2.964, 9.237, 19.479], [1.405, 4.211, 19.885], [0.296, 2.396, 21.762], [9.612, 0.848, 19.83], [5.548, 5.9, 21.762], [5.218, 4.151, 23.576], [4.703, 9.769, 18.749], [4.072, 5.898, 23.146], [8.078, 2.397, 21.576], [6.087, 0.67, 17.954], [1.414, 0.648, 22.044], [7.004, 4.191, 19.912], [0.319, 7.634, 18.018], [1.11, 5.486, 14.537], [8.152, 6.029, 19.366], [0.299, 9.398, 21.764], [8.074, 5.9, 21.575], [10.128, 9.533, 18.006], [9.599, 3.903, 19.263], [3.884, 4.292, 19.275], [1.408, 7.647, 22.04], [5.637, 4.057, 18.248], [2.883, 2.302, 19.203], [4.078, 7.37, 19.41], [2.782, 0.653, 23.519], [0.748, 0.634, 17.399], [10.476, 7.643, 23.574], [2.726, 5.915, 19.403], [5.218, 7.649, 23.577], [0.955, 2.63, 18.311], [2.072, 9.049, 17.693], [8.036, 0.649, 23.537], [5.675, 7.851, 18.226], [4.073, 2.398, 23.149], [2.012, 0.566, 19.841], [2.821, 5.895, 21.557], [9.392, 7.694, 19.551], [1.41, 4.146, 22.042], [2.827, 9.409, 21.559], [5.717, 0.707, 12.944], [5.554, 9.401, 21.767], [8.284, 2.284, 19.446], [9.865, 1.551, 16.324], [2.779, 4.15, 23.515], [9.33, 2.394, 23.159], [0.293, 5.895, 21.759], [1.531, 7.639, 19.878], [8.033, 7.649, 23.532], [6.664, 4.149, 22.058], [10.475, 4.145, 23.576], [4.755, 2.06, 18.712], [2.826, 2.396, 21.558], [8.225, 0.776, 17.775], [2.779, 7.65, 23.509], [6.951, 0.66, 19.927], [8.568, 9.647, 19.395], [4.508, 8.04, 16.531], [9.328, 5.894, 23.158], [6.866, 7.539, 19.962], [8.032, 4.148, 23.532], [8.082, 9.406, 21.576], [3.357, 9.79, 16.111], [10.48, 0.646, 23.579], [4.053, 10.07, 14.136], [6.668, 0.65, 22.061], [5.299, 3.083, 14.612], [5.552, 2.399, 21.768], [6.663, 7.65, 22.059], [1.917, 6.222, 17.607], [6.966, 2.689, 17.807], [4.367, 0.426, 13.13], [9.606, 5.915, 15.438], [7.1, 9.182, 17.937], [4.373, 3.726, 15.296], [0.408, 3.596, 19.116], [6.292, 2.925, 12.766], [9.432, 6.112, 17.602], [5.235, 0.187, 16.236], [7.97, 0.355, 15.436], [6.539, 5.946, 17.993], [3.042, 3.943, 14.86], [6.368, 9.84, 14.552], [8.675, 0.904, 16.435], [2.728, 1.063, 17.302], [3.275, 6.314, 15.562], [7.722, 6.49, 14.638], [1.233, 10.262, 15.511], [3.4, 0.972, 12.328], [4.588, 4.382, 16.509]]}, "structure_after_r2SCAN": {"cell_angstrom": [10.5, 10.5, 29.0], "elements": "O O O Si O Si O Si O O O Si Si O Si O Si O O Si O O O Si Si O O O Si Si O Si O Si O Si O Si O Si O O Si O Si O O O O Si O O O O O O O O O O Si O Si O Si O O O O O Si O Hf Hf O Hf O O O O O O Hf O Hf Hf O Hf O Hf O O O O O Hf Hf Hf O O Hf O Hf O O O O Hf Hf O O O Hf O O O Hf O O Hf O O O Hf O O O O O O Hf O Hf O O O Hf O O Hf O O Hf O O B Dy O B B Dy O O O O O Dy B O Dy O O O O", "tags": "11101001101000111110100100000011100101010110010010110101001111001000111022211212212212111122111211121212112121212212112221222121211121221212122111111111111111111111", "positions_angstrom": [[2.89, 5.468, 10.073], [0.617, 2.825, 13.853], [4.634, 0.57, 10.049], [3.048, 6.274, 8.651], [5.906, 6.051, 10.103], [3.704, 4.766, 6.186], [3.866, 1.414, 7.696], [3.242, 1.172, 10.663], [0.122, 8.722, 12.963], [5.513, 8.206, 5.571], [6.914, 5.206, 12.393], [8.765, 9.824, 6.504], [5.03, 0.634, 8.513], [2.208, 0.648, 5.747], [0.801, 8.692, 14.46], [8.196, 6.939, 10.944], [5.66, 7.358, 9.175], [8.282, 9.436, 11.819], [8.763, 1.81, 9.929], [8.962, 6.721, 6.695], [4.81, 3.786, 11.327], [8.94, 5.704, 7.975], [10.147, 10.12, 5.659], [3.286, 4.095, 10.937], [7.987, 1.631, 8.49], [7.657, 6.452, 5.724], [0.04, 3.918, 9.132], [5.44, 9.821, 7.622], [5.764, 9.775, 6.014], [8.961, 4.293, 8.771], [2.296, 8.08, 14.514], [7.322, 8.266, 11.303], [0.585, 1.417, 9.0], [3.611, 1.467, 6.096], [2.461, 5.691, 5.583], [6.346, 6.375, 13.465], [8.666, 0.412, 7.694], [9.956, 2.274, 12.835], [1.766, 6.825, 7.83], [0.934, 10.377, 9.29], [6.324, 6.992, 7.768], [8.039, 4.424, 10.109], [1.696, 4.018, 13.684], [6.371, 1.542, 8.563], [6.106, 6.777, 6.163], [10.021, 0.662, 12.655], [8.414, 3.063, 7.841], [5.112, 5.533, 5.76], [2.272, 10.468, 10.174], [1.471, 6.856, 6.221], [6.372, 8.585, 10.01], [-0.099, 9.66, 10.354], [4.819, 0.511, 5.419], [2.318, 4.272, 12.235], [8.879, 8.308, 7.1], [6.383, 7.859, 12.603], [3.632, 4.993, 7.806], [3.628, 3.132, 5.773], [4.866, 6.096, 13.893], [0.139, 2.757, 11.427], [9.898, 9.755, 11.923], [10.386, 7.733, 15.435], [1.202, 9.896, 6.166], [1.726, 8.403, 5.686], [7.259, 5.602, 10.85], [1.096, 9.805, 7.77], [4.09, 7.516, 8.849], [7.354, 10.024, 5.687], [8.502, 2.865, 13.091], [2.796, 2.663, 10.209], [10.32, 2.475, 9.91], [10.402, 6.494, 5.953], [4.043, 9.268, 22.694], [9.3, 9.263, 22.707], [5.19, 0.515, 23.128], [2.945, 9.099, 19.044], [1.345, 4.112, 19.442], [0.263, 2.263, 21.31], [9.612, 0.719, 19.304], [5.515, 5.767, 21.31], [5.186, 4.018, 23.124], [4.679, 9.636, 18.327], [4.039, 5.764, 22.694], [8.046, 2.263, 21.124], [6.027, 0.56, 17.522], [1.381, 0.515, 21.592], [6.976, 4.059, 19.485], [0.282, 7.502, 17.621], [1.024, 5.372, 14.282], [8.123, 5.902, 18.935], [0.266, 9.265, 21.311], [8.041, 5.767, 21.123], [10.046, 9.375, 17.554], [9.552, 3.774, 18.816], [3.84, 4.145, 18.889], [1.376, 7.514, 21.588], [5.607, 3.938, 17.877], [2.841, 2.17, 18.757], [4.048, 7.227, 18.933], [2.75, 0.52, 23.067], [0.664, 0.516, 17.07], [10.443, 7.509, 23.122], [2.7, 5.775, 18.975], [5.185, 7.515, 23.125], [0.924, 2.541, 17.859], [2.016, 8.911, 17.292], [8.004, 0.515, 23.085], [5.646, 7.706, 17.76], [4.04, 2.264, 22.696], [1.959, 0.431, 19.394], [2.788, 5.762, 21.105], [9.359, 7.56, 19.137], [1.377, 4.013, 21.589], [2.794, 9.276, 21.107], [5.737, 0.613, 12.784], [5.521, 9.268, 21.315], [8.255, 2.149, 18.99], [9.807, 1.416, 15.944], [2.746, 4.016, 23.063], [9.298, 2.261, 22.706], [0.261, 5.762, 21.306], [1.503, 7.503, 19.449], [8.0, 7.516, 23.08], [6.631, 4.016, 21.606], [10.442, 4.012, 23.124], [4.716, 1.943, 18.286], [2.793, 2.263, 21.106], [8.144, 0.645, 17.348], [2.746, 7.517, 23.057], [6.926, 0.518, 19.484], [8.496, 9.494, 18.929], [4.484, 7.963, 16.081], [9.295, 5.761, 22.705], [6.85, 7.462, 19.506], [8.0, 4.014, 23.08], [8.05, 9.273, 21.124], [3.279, 9.694, 15.711], [10.447, 0.512, 23.127], [4.002, 9.883, 13.758], [6.635, 0.516, 21.609], [5.235, 2.993, 14.39], [5.52, 2.265, 21.316], [6.63, 7.516, 21.606], [1.87, 6.097, 17.202], [6.919, 2.578, 17.367], [4.382, 0.384, 12.93], [9.466, 5.801, 15.083], [7.053, 9.045, 17.429], [4.323, 3.682, 15.05], [0.365, 3.494, 18.665], [6.301, 2.812, 12.608], [9.404, 5.955, 17.213], [5.134, 0.123, 15.835], [7.905, 0.251, 15.014], [6.529, 5.821, 17.59], [2.968, 3.826, 14.704], [6.312, 9.601, 14.312], [8.611, 0.781, 16.018], [2.663, 0.934, 16.911], [3.142, 6.217, 15.23], [7.515, 6.581, 14.547], [1.142, 10.134, 15.166], [3.443, 1.144, 12.265], [4.58, 4.425, 16.195]]}, "notes_on_the_results": {"known_limit": "Where our DFT code holds a lanthanide's 4f shell in the core, it uses pslibrary's PAW files with an added f projector. That projector was set by agreement with VASP, so a repeat in VASP isn't wholly independent. "}, "run_times": ["melt and quench of 2 cells with the learned potential PET-MAD, 64 runs (164 atoms): 2,063 to 5,415 s each on 4 vCPUs (AMD EPYC, Intel Xeon).", "r²SCAN relaxation in our DFT code, 128 runs (164 atoms): 121 to 945 s each on 16 vCPUs (AMD EPYC, Intel Xeon).", "HSE06 single point in our DFT code, 4 runs (164 atoms): 488 to 1,310 s each on 16 vCPUs (AMD EPYC, Intel Xeon)."]}